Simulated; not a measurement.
{"series": "The ions of M(OMe)4(OH2), in the gas", "what_changes": "the central atom, M", "about": "These values are gathered from the members' own records, and the series may have further members that aren't given here. A pair of members is compared in the methods that have both. The methods disagree on it if two put it in opposite orders, each by more than any stated margin, and it's otherwise too close to tell if one is within that margin. Signs are counted likewise. A percentage is null where the mean size is within the margin. Agreement between methods doesn't show that they're right.", "quantities": [{"quantity": "the vertical ionisation energy, in eV", "methods_and_checks": ["Single points in PySCF, in a triple-zeta basis with diffuse functions (quadruple zeta for CCSD(T)), on ωB97X-D3(BJ) structures, with a shared spin–orbit shift and, unless the value is vertical, zero-point energy. A member may never have been made. The check that follows covers only the members that are marked as within it. On 24 measured vertical ionisation energies of transition metals' compounds (d⁰ and d¹⁰ halides and oxides, metallocenes and two carbonyls), ωB97M-V is off by a mean of 0.22 eV (2.3%), which passes the limit of 5% that was set beforehand, as do its trends."], "members": [{"member": "Ti(OMe)4(OH2)", "ωB97M-V": 9.55, "PBE0-D3(BJ)": 9.0, "r²SCAN-D4": 8.6, "B2GP-PLYP-D3(BJ)": 9.44}, {"member": "Zr(OMe)4(OH2)", "ωB97M-V": 9.59, "PBE0-D3(BJ)": 8.95, "r²SCAN-D4": 8.48, "B2GP-PLYP-D3(BJ)": 9.66}, {"member": "Hf(OMe)4(OH2)", "ωB97M-V": 9.59, "PBE0-D3(BJ)": 8.93, "r²SCAN-D4": 8.46, "B2GP-PLYP-D3(BJ)": 9.31}], "agreement": {"margin": 0.05, "all methods": {"on_each_member's_sign": {"agree": 3, "disagree": 0}, "on_each_pair's_order": {"agree": 0, "disagree": 1, "too_close_to_tell": 2}}, "PBE0-D3(BJ) against ωB97M-V": {"on_each_member's_sign": {"agree": 3, "disagree": 0}, "on_each_pair's_order": {"agree": 0, "disagree": 0, "too_close_to_tell": 3}, "mean_difference": -0.617, "mean_absolute_difference_as_percent_of_the_mean_size": 6.4, "mean_absolute_difference_in_changes_between_members_as_percent_of_their_mean_size": null}, "r²SCAN-D4 against ωB97M-V": {"on_each_member's_sign": {"agree": 3, "disagree": 0}, "on_each_pair's_order": {"agree": 0, "disagree": 0, "too_close_to_tell": 3}, "mean_difference": -1.06, "mean_absolute_difference_as_percent_of_the_mean_size": 11.1, "mean_absolute_difference_in_changes_between_members_as_percent_of_their_mean_size": null}, "B2GP-PLYP-D3(BJ) against ωB97M-V": {"on_each_member's_sign": {"agree": 3, "disagree": 0}, "on_each_pair's_order": {"agree": 0, "disagree": 0, "too_close_to_tell": 3}, "mean_difference": -0.107, "mean_absolute_difference_as_percent_of_the_mean_size": 1.6, "mean_absolute_difference_in_changes_between_members_as_percent_of_their_mean_size": null}}}, {"quantity": "the adiabatic ionisation energy, in eV", "methods_and_checks": ["Single points in PySCF, in a triple-zeta basis with diffuse functions (quadruple zeta for CCSD(T)), on ωB97X-D3(BJ) structures, with a shared spin–orbit shift and, unless the value is vertical, zero-point energy. A member may never have been made. Each ion has the lowest form that any start reached. Other isomers weren't searched for, and may lie lower. The check that follows covers only the members that are marked as within it. On 23 measured adiabatic ionisation energies of transition metals' compounds (small oxides, carbonyls, Cp compounds and three monofluorides), ωB97M-V is off by a mean of 0.22 eV (2.9%), which passes the limit of 5% that was set beforehand, as do its trends."], "members": [{"member": "Ti(OMe)4(OH2)", "ωB97M-V": 8.36, "PBE0-D3(BJ)": 8.2, "r²SCAN-D4": 8.11, "B2GP-PLYP-D3(BJ)": 8.36}, {"member": "Zr(OMe)4(OH2)", "ωB97M-V": 8.29, "PBE0-D3(BJ)": 8.14, "r²SCAN-D4": 8.04, "B2GP-PLYP-D3(BJ)": 8.33}, {"member": "Hf(OMe)4(OH2)", "ωB97M-V": 8.41, "PBE0-D3(BJ)": 8.25, "r²SCAN-D4": 8.13, "B2GP-PLYP-D3(BJ)": 8.45}], "agreement": {"margin": 0.05, "all methods": {"on_each_member's_sign": {"agree": 3, "disagree": 0}, "on_each_pair's_order": {"agree": 1, "disagree": 0, "too_close_to_tell": 2}}, "PBE0-D3(BJ) against ωB97M-V": {"on_each_member's_sign": {"agree": 3, "disagree": 0}, "on_each_pair's_order": {"agree": 2, "disagree": 0, "too_close_to_tell": 1}, "mean_difference": -0.157, "mean_absolute_difference_as_percent_of_the_mean_size": 1.9, "mean_absolute_difference_in_changes_between_members_as_percent_of_their_mean_size": 8.3}, "r²SCAN-D4 against ωB97M-V": {"on_each_member's_sign": {"agree": 3, "disagree": 0}, "on_each_pair's_order": {"agree": 2, "disagree": 0, "too_close_to_tell": 1}, "mean_difference": -0.26, "mean_absolute_difference_as_percent_of_the_mean_size": 3.1, "mean_absolute_difference_in_changes_between_members_as_percent_of_their_mean_size": 25.0}, "B2GP-PLYP-D3(BJ) against ωB97M-V": {"on_each_member's_sign": {"agree": 3, "disagree": 0}, "on_each_pair's_order": {"agree": 1, "disagree": 0, "too_close_to_tell": 2}, "mean_difference": 0.0267, "mean_absolute_difference_as_percent_of_the_mean_size": 0.3, "mean_absolute_difference_in_changes_between_members_as_percent_of_their_mean_size": 33.3}}}, {"quantity": "the adiabatic electron affinity, in eV", "methods_and_checks": ["Single points in PySCF, in a triple-zeta basis with diffuse functions (quadruple zeta for CCSD(T)), on ωB97X-D3(BJ) structures, with a shared spin–orbit shift and, unless the value is vertical, zero-point energy. A member may never have been made. Each ion has the lowest form that any start reached. Other isomers weren't searched for, and may lie lower. The check that follows covers only the members that are marked as within it. On 36 measured adiabatic electron affinities of transition metals' compounds (mostly oxides and carbonyls, with only two halides), ωB97M-V is off by a mean of 0.20 eV (9.8%), which passes the limit of 12% that was set beforehand, as do its trends."], "members": [{"member": "Ti(OMe)4(OH2)", "note": "Ti(OMe)4(OH2)⁻ has 1 stretched or broken Ti–O bond (3.46 Å). Without the long bond, its pieces are C4H12O4Ti (Hirshfeld charge -0.87) and OH2 (Hirshfeld charge -0.12). So this value isn't comparable with an intact ion's.", "ωB97M-V": 0.68, "PBE0-D3(BJ)": 0.58, "r²SCAN-D4": 0.22, "B2GP-PLYP-D3(BJ)": 0.37}, {"member": "Zr(OMe)4(OH2)", "note": "Zr(OMe)4(OH2)⁻ has 1 stretched or broken Zr–O bond (3.82 Å). Without the long bond, its pieces are C4H12O4Zr (Hirshfeld charge -0.85) and OH2 (Hirshfeld charge -0.15). So this value isn't comparable with an intact ion's. In ωB97M-V the anion lies above the neutral and a free electron, so it's at best metastable.", "ωB97M-V": -0.37, "PBE0-D3(BJ)": -0.28, "r²SCAN-D4": -0.22, "B2GP-PLYP-D3(BJ)": -0.43}, {"member": "Hf(OMe)4(OH2)", "note": "In ωB97M-V the anion lies above the neutral and a free electron, so it's at best metastable. Hf(OMe)4(OH2)⁻ holds its electron so weakly that more diffuse functions might bind it markedly more.", "ωB97M-V": -0.18, "PBE0-D3(BJ)": 0.01, "r²SCAN-D4": 0.0, "B2GP-PLYP-D3(BJ)": -0.11}], "agreement": {"margin": 0.05, "all methods": {"on_each_member's_sign": {"agree": 2, "disagree": 0, "too_close_to_tell": 1}, "on_each_pair's_order": {"agree": 3, "disagree": 0}}, "PBE0-D3(BJ) against ωB97M-V": {"on_each_member's_sign": {"agree": 2, "disagree": 0, "too_close_to_tell": 1}, "on_each_pair's_order": {"agree": 3, "disagree": 0}, "mean_difference": 0.06, "mean_absolute_difference_as_percent_of_the_mean_size": 30.9, "mean_absolute_difference_in_changes_between_members_as_percent_of_their_mean_size": 27.6}, "r²SCAN-D4 against ωB97M-V": {"on_each_member's_sign": {"agree": 2, "disagree": 0, "too_close_to_tell": 1}, "on_each_pair's_order": {"agree": 3, "disagree": 0}, "mean_difference": -0.0433, "mean_absolute_difference_as_percent_of_the_mean_size": 64.2, "mean_absolute_difference_in_changes_between_members_as_percent_of_their_mean_size": 61.0}, "B2GP-PLYP-D3(BJ) against ωB97M-V": {"on_each_member's_sign": {"agree": 3, "disagree": 0}, "on_each_pair's_order": {"agree": 3, "disagree": 0}, "mean_difference": -0.1, "mean_absolute_difference_as_percent_of_the_mean_size": 35.8, "mean_absolute_difference_in_changes_between_members_as_percent_of_their_mean_size": 36.2}}}, {"quantity": "the peak of the total cross section for ionisation by electrons, in Å²", "methods_and_checks": ["The binary-encounter-Bethe (BEB) model, on PySCF's Hartree–Fock orbitals with its threshold moved to DFT's ionisation energy, or on G₀W₀'s levels from ωB97X-D3(BJ). Both have core potentials beyond Ne. On 1 measured peak cross section of a transition metal's compound, BEB on Hartree–Fock's levels is off by 0.30 Å² (2.0%), but that is too few to judge."], "members": [{"member": "Ti(OMe)4(OH2)", "BEB on Hartree–Fock's levels": 22.3, "BEB on G₀W₀'s levels": 26.4}, {"member": "Zr(OMe)4(OH2)", "BEB on Hartree–Fock's levels": 23.9, "BEB on G₀W₀'s levels": 27.2}, {"member": "Hf(OMe)4(OH2)", "BEB on Hartree–Fock's levels": 23.4, "BEB on G₀W₀'s levels": 27.0}], "agreement": {"BEB on G₀W₀'s levels against BEB on Hartree–Fock's levels": {"on_each_member's_sign": {"agree": 3, "disagree": 0}, "on_each_pair's_order": {"agree": 3, "disagree": 0}, "mean_difference": 3.67, "mean_absolute_difference_as_percent_of_the_mean_size": 15.8, "mean_absolute_difference_in_changes_between_members_as_percent_of_their_mean_size": 50.0}}}, {"quantity": "the mean static electronic polarisability, in Å³", "methods_and_checks": ["ωB97M-V without its VV10 term, in PySCF, with all electrons in x2c-TZVPPall and diffuse functions. The polarisability is the electronic part alone, from the dipole in small static fields. The check that follows covers only the members that are marked as within it. On 16 measured polarisabilities (of hydrides, halides, three metallocenes and OsO4), ωB97M-V is off by a mean of 0.31 Å³ (3.6%), which passes the limit of 6% that was set beforehand, as do its trends."], "members": [{"member": "Ti(OMe)4(OH2)", "ωB97M-V": 17.6}, {"member": "Zr(OMe)4(OH2)", "ωB97M-V": 17.9}, {"member": "Hf(OMe)4(OH2)", "ωB97M-V": 17.6}]}]}